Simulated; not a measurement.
{"formula": "BaZnSe2", "space_group": "Pnma", "property": "band gap under pressure", "method": {"name": "r²SCAN+rVV10, from cells of slightly less and more volume with the shape and atoms relaxed, at 0 K", "program": "dft", "known_error": "In our tests of r²SCAN on nine mostly stiff crystals without moments, the gap's dE/d ln V was on average 1.0 eV from the measured one and its dE/dP 7 meV per GPa, though a soft crystal's error per GPa can be many times that."}, "notes": ["The remaining notes are on the crystal's structure and ground state.", "The gap in r²SCAN+rVV10 is typically 20 to 30% too narrow, by our tests."], "values": {"gap_slope_with_pressure_meV_per_GPa": -71.7, "gap_slope_with_log_volume_eV": 2.96, "least_direct_gap_slope_with_log_volume_eV": 2.96, "hydrostatic_bulk_modulus_GPa": 41.3}, "structure": {"cell": {"a": 7.191, "b": 4.206, "c": 15.316}, "sites": [["Ba", "4c", 0.0472, 0.25, 0.1557], ["Zn", "4c", 0.3903, 0.25, 0.9366], ["Se", "4c", 0.2246, 0.25, 0.5193], ["Se", "4c", 0.272, 0.25, 0.7935]], "relaxed_in": "r²SCAN+rVV10", "starting_structure": "a calculated one from the Alexandria database"}, "ground_state": {"method": "r²SCAN+rVV10", "program": "dft", "energy_above_hull_meV_per_atom": 67, "band_gap_eV": 2.23, "magnetic_order": "none"}, "notes_on_the_results": {"notes": ["With 2% less and more volume (steps of 0.02 in ln V), and the shape and atoms relaxed, the pressure changes by +0.86 and −0.79 GPa, which is a bulk modulus of 41.3 GPa. Each 1% of volume changes a by 0.44%, b by 0.29% and c by 0.27%.", "The r²SCAN+rVV10 gap changes by −60 meV when squeezed and by +58 meV when stretched, so dE/d ln V is 2.96 eV and dE/dP is −71.7 meV per GPa.", "The gap stays direct, so the least direct gap has nearly the same slope."]}, "run_times": {"this_property": ["r²SCAN+rVV10 relaxation in a fixed cell, 8 runs (16 atoms, 84 k-points): from 8 s (1 step) to 52 s (3 steps) on 16 vCPUs, summing to 3.6 min.", "r²SCAN+rVV10 single point with band energies, 3 runs (16 atoms, 24 k-points, bands at 34 k-points): 13 to 14 s each on 16 vCPUs (Intel Xeon), summing to 41 s.", "Together these used 69 vCPU-minutes."]}}